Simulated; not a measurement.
{"film": "W", "face": "W(110)", "precursor": "WF6", "co_reactants": ["H2"], "about": "A calculated cycle of thermal atomic layer deposition (ALD), in growth on one face of the film itself, so it says nothing of nucleation on another material. Its values are calculated, and use a measurement only where they say so. The precursor and the process may never have been tried, and volatility wasn't calculated. * marks an adsorbed species, (g) a gas and (s) a solid. Formulas show which atoms are joined, and no multiple bonds.", "caveat": "In rev-vdW-DF2's tests of this slab with Cl, CO and an adatom, a finer k-mesh than the energies' moved an energy of adsorption by up to 0.04 eV (2.1%), a wider cell (where the site was the same) by 0.010 eV (0.5%), and more held layers by 0.02 eV (0.8%), where the percentages are of those energies' mean size.", "series": ["Thermal ALD on W(110) with H2, in which the metal's precursor changes", "Thermal ALD on W(110) from WF6, in which the co-reactant changes", "Thermal ALD from WF6 and H2, in which the film or its face changes"], "conditions": "WF6 at 10 Pa for 2 s, then H2 at 100 Pa for 10 s, each followed by 5 s in vacuum.", "method": {"slab": "The slab was cut from the crystal at rev-vdW-DF2's lattice (a = 3.172 Å), and is 6.7 Å thick, with its lowest 50% of atoms held.", "dft": "Plane-wave PAW DFT in our DFT code. Each adsorbed fragment and each step was calculated alone on a slab about 11 to 14 Å wide. Learned potentials proposed poses and paths, and rev-vdW-DF2 gave the structures and the adsorbates' harmonic vibrations. r²SCAN+rVV10, optB88-vdW and RPBE are single points on those. optB88-vdW is close kin to rev-vdW-DF2, so their agreement shows little. RPBE has no dispersion, and can leave a molecule unbound on those structures, which acts as a false barrier to its landing, so its kinetics means little for bulky precursors.", "network": "The steps were listed by rule: the loss of each ligand, the scissions of small fragments, chosen transfers of H and of ligands, and the ways to volatile products. A step outside that list may be faster. A metal complex or silane that any of our cycles doses is taken only in the pose in which it lands, even where a step makes it on the face. Some have a form that is lower by 0.2 to about 2 eV, so such a step can be far too slow.", "rates": "Harmonic transition-state theory, on the adsorbates' own modes less a saddle's lowest, with those under 50 cm⁻¹ raised to that, and ideal gases with their full entropy. There's no tunnelling, and equivalent paths count once. Diffusion and a molecule's landing in its adsorbed state are assumed to have no barrier. An atom joins or leaves a solid, with no barrier, as a bare adatom. On a flat face a lone one usually lies well above the solid, so the last ligand may leave more easily at a real step or island. A metal atom can also do so with one of the face's O, as at a kink, and in a further run with one halogen. Either can give etching, which may or may not be real. Where DFT's layers of a compound film's own elements, or of Al or Zn, gather into islands, atoms also pass straight between those and the solids, which can speed etching as well as growth, though a step's values are a lone adatom's. Other atoms first have to leave theirs.", "simulation": "Our own mean-field rate equations, with 15 sites a nm² and nothing fitted to measurements, ran from the clean face for up to 100 cycles. Residues can go on building up for thousands, so even a growth that isn't marked as still changing may later fall, or stop. By-products never return, one with a metal, Si or B but no C or H leaves no faster than its vapour pressure in that functional allows (where it isn't also a reactant, and the calculated solids and 100 Pa of O2 can make it up; RPBE's is often many powers of ten above the others', and can give false etching), and the face keeps its structure. In a cycle, residues stay on top and block the face, and a solid that their chemical potentials favour is only noted. The precursor was also run by itself, on the steps that all its cycles on this face share, and once more with its metal's carbides, nitrides, oxides and phosphides free to grow and one atomic layer of the film within reach. Any carbon of its own can also become graphite, with no barrier, in a third such run, and in no other. In those three its own O, and its N except on a nitride, are crowded as its other fragments are. No other solid has a surface of its own, so the model can miss the growth of an oxide that ends a real window. The cycles ended sooner only where they repeated exactly, or were very slow to integrate. Any others are marked as still changing if their deposit varied by over 5% plus 0.005 atoms a nm² in the last 30, unless they swing. A swing's mean can depend on the time steps. Bare foreign adatoms that are under 1e-20 a site name no solid, unless the face also holds islands of them, or bare carbon chains.", "crowding": "A fragment's binding weakens as in DFT's layers of it, or of one with the same two or more atoms other than H, and steeply beyond the densest, which a small cell can make too sharp for a large ligand. Any other, and NH3, is raised by the layer's spreading pressure times its van der Waals footprint, and if it's volatile by at most its binding. Any attraction in DFT's layers is left out, unless single atoms gather into islands. A gas with a calculated vapour pressure counts as volatile above 1e-4 Pa, a sharp switch that can itself start or stop the growth. Only this cycle's own layers lend their curves, so another cycle on this face may crowd the same fragment differently. A molecule that may lie on top of the layer takes almost no room, so one that evaporates slowly can pile up past a layer. A metal complex's saddle is raised as its reactants are, and any other by the mean of its two sides. There are no hydrogen bonds between unlike species, so NH3 and H2O are hindered too much. In 5678 of our rev-vdW-DF2 calculations of a fragment or a saddle in a layer of another, made after this rule was chosen, the mean rise was 0.52 eV, and 0.80 eV by this rule, whose mean error was 0.50 eV (77% of the rises' mean size). 40% of those layers were of O, CO, Cl or F, and 75% on pure metals. A full layer can jam, since a step's products need their whole size in it, which can give a false lack of growth. Growth can be very sensitive to those sizes: making one residue 7% smaller cut one cycle's a hundredfold, and giving fragments that differ only in H their own sizes, in place of one, moved some onsets by over 200 K, in several functionals alike. The model also assumes that H crowds only H, that bare metal atoms crowd only each other, that a co-reactant's own O, N, halogen, Si, B, Al or Zn species crowd only each other (but for O beside a halide or oxide precursor), and that all the rest crowd each other. In DFT's layers those groups do crowd each other. The assumption stands in for a real layer's defects and for reactions on top of it, so the groups' amounts can add up to more than a real face holds. One further run has a single group."}, "checks_against_measurements": ["This model missed our pass mark against published processes (70% of each outcome right, and temperatures within 50 K, better than guessing their median and 75% in order). So did an earlier version, whose cases guided its changes. It ran at its own doses, on flat faces, and is fitted to no case, but wasn't built blind to any. Growth counted, self-limited or not, at any temperature that the paper tried, unless one foreign solid stayed favoured. The figures are rev-vdW-DF2's. Its new cases are too few for a pass. Of 6 processes that grew the metal, it grew it in 3, but all of those are just old cases with one more dose. In 6 that grew an oxide or a nitride, it grew no metal, but nothing else either. For 7 precursors, its temperatures of decomposition were a mean 219 K from the published ones (42% of the absolute temperature; +162 K with its sign), or 120 K (23%; +40 K) if their carbon can become graphite, against 85 K for guessing their median. Many of the published ones are only upper bounds, and one is disputed. On the old cases, which are no test of the changes, it grew the metal in 19 of the 24 that did (RPBE in 4, and rev-vdW-DF2 in 2 if every adsorbate crowds every other), and wrongly in 3 of the 11 that didn't. It was off by 78 K (16%; +58 K) in 18 lowest reported temperatures of growth, against 47 K for guessing, and by 267 K (50%; +255 K) in 8 of decomposition, or 126 K (24%; +37 K) with graphite, against 86 K. Temperatures outside 50 to 650 °C count as those ends, and without graphite 9 of the 15 precursors didn't decompose below 650 °C. Most of the processes that grew the metal burn the ligands of Ru, Rh or Ir, and none confirms the model's growth from a chloride, or of a silicide or an aluminide.", "The model also missed our pass mark on published processes for Co, Cu, Ni, Pt, W and four nitrides, with no silicide or aluminide among them. They were listed beforehand, but the model was then changed after runs on closely related cycles, and a few weren't calculated. In rev-vdW-DF2 it grew the metal in 13 of 15 that did (7 if every adsorbate crowds every other, and 4 in RPBE), though two of those were only a Cu precursor's own decomposition. The count stayed at 13 until more of nitrogen's steps were added, which made it 14, but that came after these results had been seen, so the gain is no test. It grew the metal in just 2 of 12 more that had been set aside as poorer tests. It grew a conducting nitride in 2 of 10 that did, and only from 450 °C. Of 28 that gave an oxide, another nitride or nothing, it wrongly grew the conductor in 11 (4 with that crowding), and nothing in 14. With O₂ or O₃ as the only co-reactant, all 12 processes of Co, Cu, Ni and W really gave oxides, but it gave the metal in 7. It was off by a mean 122 K (23% of the absolute temperature; +89 K with its sign) in 11 lowest reported temperatures of growth, most of all on the nitrides, against 79 K for guessing their median. In 11 temperatures of decomposition, many only bounds and none on Cu or Ni, it was off by 264 K (51%; +264 K), or 135 K (26%; +84 K) with graphite, against 66 K. Those figures count as 650 °C the 2 that didn't grow below that, and the 7 that didn't decompose (1 with graphite).", "Against the tabulated enthalpies of 26 whole reactions of 12 precursors (halides, carbonyls and RuO₄), for each molecule of precursor, the mean absolute error was 1.57 eV (47% of the mean size) in rev-vdW-DF2, 1.59 (47%) in r²SCAN+rVV10, 1.94 (57%) in optB88-vdW and 1.76 (52%) in RPBE. Every one was too far uphill in every method, so the methods' spread doesn't show this error. VASP repeated three of them in all but RPBE, and was a further 0.05 to 0.36 eV uphill (2% to 13% of the error). In rev-vdW-DF2, 93 differences between them of over 0.3 eV (5.1 on average) were 15% off, and 95% had the right sign. So rev-vdW-DF2 missed our pass mark (0.5 eV and 15%). For 3 that burn two precursors' ligands, the mean absolute error was 5.53 eV (8.9% of the mean size) in rev-vdW-DF2, 4.46 (7.1%) in r²SCAN+rVV10, 5.67 (9.1%) in optB88-vdW and 4.88 (7.8%) in RPBE. So rev-vdW-DF2 missed our pass mark (the same).", "Against 15 barriers of small molecules on Ru, Rh, Ir and NiAl, derived from measurements (three are those of functionals that match molecular beams, one of them RPBE), the mean absolute error was 0.41 eV (46% of the mean size) in rev-vdW-DF2, 0.50 (55%) in r²SCAN+rVV10, 0.35 (39%) in optB88-vdW and 0.16 (18%) in RPBE. On average rev-vdW-DF2 put the 7 from the gas 0.56 eV (77%) too low, the 5 splittings on the surface 0.29 eV (31%) too low and the 3 recombinations 0.28 eV (22%) too high. In rev-vdW-DF2, 29 differences between them of over 0.2 eV (0.87 on average) were 58% off, and 86% had the right sign. So rev-vdW-DF2 missed our pass mark (0.2 eV and 25%, with differences under 50% off and 85% right in sign). RPBE met it. Trends between faces are barely tested. No measured case had a halogen, a precursor or a large ligand, or was on Mo or a silicide.", "Against 9 binding energies of H, O and small molecules on Ru, Rh and Ir, derived from measurements, the mean absolute error was 0.33 eV (29% of the mean size) in rev-vdW-DF2, 0.49 (43%) in r²SCAN+rVV10, 0.33 (29%) in optB88-vdW and 0.29 (25%) in RPBE. In rev-vdW-DF2, all of them were too strong. RPBE's error is mostly that of NH₃ and two alkanes, which it binds too weakly or not at all. In rev-vdW-DF2, 7 differences between them of over 0.2 eV (0.61 on average) were 25% off, and 100% had the right sign. So rev-vdW-DF2 missed our pass mark (0.2 eV and 25%, with differences under 50% off and 85% right in sign). Trends between faces are barely tested. No measured case had a halogen, a precursor or a large ligand, or was on Mo or a compound."], "this_network": {"fragments": 12, "steps": {"with a saddle": 9, "with an estimated top": 3, "dropped, since a fragment of theirs falls apart by itself": 1}, "layers": 2}, "how_steps_are_given": "Each functional's list is the reaction energy and the barrier (electronic, in eV), and log10 of the rate constant per second at 200, 300 and 400 °C. All are for the bare face, and count from reactants that lie apart, so crowding changes them. A rate is the constant times each reactant's coverage, and a landing's is for one site at its dose's pressure. The bonds and the prefactor are rev-vdW-DF2's, and the prefactor goes with the electronic barrier at 300 °C. The lists of fastest steps rank only scissions, chosen transfers and desorption, and not additions or most other reverse steps, which may be faster.", "cycle": {"simulation": "rev-vdW-DF2's at 325 °C", "outcome": "self-limited growth", "its last cycle's balance for each W atom, to two figures, without traces but with side reactions, which an endless supply of gas can make huge": "WF6(g) + 3 H2(g) → W(s) + 6 HF(g)", "route": "One closed route along that cycle's net flows, for one unit of W. Others run beside it, so its net reaction needn't be the balance.", "net": {"reaction": "WF6(g) + 3 H2(g) → W(s) + 6 HF(g)", "electronic energy, and free energy at 200, 300 and 400 °C with each gas at 1 bar, in eV": {"rev-vdW-DF2": [2.76, 1.55, 1.22, 0.9], "r²SCAN+rVV10": [2.93, 1.72, 1.39, 1.07], "optB88-vdW": [3.24, 2.03, 1.7, 1.38], "RPBE": [2.48, 1.27, 0.95, 0.62]}, "agreement": "The functionals agree on the sign at 300 °C, where they differ by up to 0.75 eV, or 57% of its mean size.", "by_other_methods": {"about": "Enthalpy at 298 K, partly from measurement. The gases and the solid's free atoms are in each method, in Gaussians, with rev-vdW-DF2's vibrations. The atoms condense by their elements' measured enthalpies of sublimation (CRC Handbook, 2000), and a compound forms from its elements in rev-vdW-DF2. It has no spin–orbit coupling, whose lowering of a heavy atom would put deposition further downhill. No rate or simulation uses it. Against the tabulated enthalpies of 12 reductions of gaseous halides and oxides by H₂, the mean absolute error was 0.46 eV (20% of the mean size) in ωB97M-V, 0.55 (23%) in ωB97M(2) and 0.35 (15%) in CCSD(T). So ωB97M-V missed our pass mark (0.5 eV and 15%). On the 26 reactions by which the slabs' methods were checked, the mean absolute error was 0.72 eV (21% of the mean size) in ωB97M-V, 0.85 (25%) in ωB97M(2) and 0.32 (9.4%) in CCSD(T). On the 3 that burn ligands, the mean absolute error was 1.68 eV (2.7% of the mean size) in ωB97M-V, 1.68 (2.7%) in ωB97M(2) and 0.32 (2.1%) in CCSD(T) (on the 1 that gave a value). No scored case had Rh or Ir.", "enthalpy_at_25_°C_eV": {"CCSD(T)": 1.75, "ωB97M-V": 1.78, "ωB97M(2)": 2.2}}}, "doses": [{"dose": "WF6", "sum": "WF6(g) → W(s) + 6 F*", "steps": [{"step": "WF6(g) → WF6*", "rev-vdW-DF2": [-1.14, 0.0, 3.7, 3.6, 3.6], "r²SCAN+rVV10": [-1.62, 0.0, 3.7, 3.6, 3.6], "optB88-vdW": [-1.32, 0.0, 3.7, 3.6, 3.6], "RPBE": [-0.17, 0.0, 2.7, 2.5, 2.5]}, {"step": "WF6* → WF5* + F*", "rev-vdW-DF2": [-1.99, 0.0, 13.0, 13.1, 13.1], "r²SCAN+rVV10": [-2.14, 0.0, 13.0, 13.1, 13.1], "optB88-vdW": [-1.86, 0.0, 13.0, 13.1, 13.1], "RPBE": [-1.49, 0.0, 12.4, 12.1, 12.0], "bonds_at_the_saddle": "W–F 2.18 Å", "log10_prefactor": 13.1}, {"step": "WF5* → WF4* + F*", "rev-vdW-DF2": [-0.54, 0.29, 9.2, 9.8, 10.1], "r²SCAN+rVV10": [-0.55, 0.28, 9.3, 9.9, 10.2], "optB88-vdW": [-0.55, 0.28, 9.3, 9.9, 10.2], "RPBE": [-0.55, 0.35, 8.5, 9.2, 9.6], "bonds_at_the_saddle": "W–F 2.09 Å", "log10_prefactor": 12.3}, {"step": "WF4* → WF3* + F*", "rev-vdW-DF2": [-0.26, 0.67, 5.8, 7.1, 7.9], "r²SCAN+rVV10": [-0.26, 0.74, 5.1, 6.5, 7.4], "optB88-vdW": [-0.24, 0.67, 5.8, 7.1, 7.9], "RPBE": [-0.27, 0.73, 5.3, 6.6, 7.5], "bonds_at_the_saddle": "W–F 2.48 Å", "log10_prefactor": 13.0}, {"step": "WF3* → WF2* + F*", "rev-vdW-DF2": [-0.03, 0.67, 6.2, 7.4, 8.3], "r²SCAN+rVV10": [-0.02, 0.72, 5.6, 6.9, 7.9], "optB88-vdW": [-0.03, 0.66, 6.3, 7.5, 8.4], "RPBE": [0.12, 0.59, 7.0, 8.1, 8.8], "bonds_at_the_saddle": "W–F 2.92 Å", "log10_prefactor": 13.3}, {"step": "WF2* → WF* + F*", "rev-vdW-DF2": [0.23, 0.71, 5.9, 7.2, 8.1], "r²SCAN+rVV10": [0.23, 0.79, 5.0, 6.5, 7.5], "optB88-vdW": [0.23, 0.71, 5.9, 7.2, 8.2], "RPBE": [0.08, 0.51, 8.1, 9.0, 9.7], "bonds_at_the_saddle": "W–F 2.59 Å", "log10_prefactor": 13.5}, {"step": "WF* → W* + F*", "rev-vdW-DF2": [0.62, 0.96, 2.4, 4.1, 5.4], "r²SCAN+rVV10": [0.65, 1.06, 1.3, 3.2, 4.6], "optB88-vdW": [0.61, 0.93, 2.6, 4.4, 5.6], "RPBE": [0.86, 1.13, 0.5, 2.6, 4.1], "bonds_at_the_saddle": "W–F 3.23 Å", "log10_prefactor": 12.5}, {"step": "W* → W(s)", "reaction_energy_eV": {"rev-vdW-DF2": -1.3, "r²SCAN+rVV10": -1.36, "optB88-vdW": -1.22, "RPBE": -1.2}}]}, {"dose": "H2", "sum": "3 H2(g) + 6 F* → 6 HF(g)", "steps": [{"step": "H2(g) → H2*", "times": "3", "rev-vdW-DF2": [-0.43, 0.0, 5.8, 5.7, 5.7], "r²SCAN+rVV10": [-0.58, 0.0, 5.8, 5.7, 5.7], "optB88-vdW": [-0.37, 0.0, 5.8, 5.7, 5.7], "RPBE": [-0.25, 0.0, 5.8, 5.7, 5.7]}, {"step": "H2* → 2 H*", "times": "3", "rev-vdW-DF2": [-1.03, 0.04, 13.0, 13.1, 13.0], "r²SCAN+rVV10": [-1.21, 0.02, 13.0, 13.1, 13.1], "optB88-vdW": [-1.0, 0.06, 12.9, 12.9, 12.9], "RPBE": [-1.01, 0.05, 13.0, 13.0, 13.0], "bonds_at_the_saddle": "H–H 1.05 Å", "log10_prefactor": 13.4}, {"step": "F* + H* → HF*", "times": "6", "rev-vdW-DF2": [1.61, 1.69, -4.2, -1.1, 1.1], "r²SCAN+rVV10": [1.81, 1.89, -6.3, -2.8, -0.4], "optB88-vdW": [1.64, 1.74, -4.6, -1.5, 0.8], "RPBE": [1.44, 1.58, -3.0, -0.1, 2.0], "bonds_at_the_saddle": "F–H 1.15 Å", "log10_prefactor": 13.8}, {"step": "HF* → HF(g)", "times": "6", "rev-vdW-DF2": [0.31, 0.31, 11.0, 11.5, 11.8], "r²SCAN+rVV10": [0.41, 0.41, 9.9, 10.6, 11.1], "optB88-vdW": [0.31, 0.31, 11.0, 11.5, 11.8], "RPBE": [0.04, 0.04, 13.0, 13.1, 13.1], "log10_prefactor": 14.2}]}]}, "competing_reactions": {"fastest_steps_of_each_reactant_and_ligand": {"WF6*": [{"step": "WF6* → WF5* + F*", "values": "as above"}, {"step": "WF6* + H* → WF5* + HF*", "note": "Its top isn't a converged saddle, but is held where a learned potential's was. In DFT further bonds parted beyond its top.", "rev-vdW-DF2": [-0.37, 4.4, 5.8, 6.9], "r²SCAN+rVV10": [-0.33, 0.83, 3.8, 5.4, 6.5], "optB88-vdW": [-0.22, 4.4, 5.9, 6.9], "RPBE": [-0.05, 0.65, 5.7, 6.9, 7.8], "log10_prefactor": 12.6}, {"step": "WF6* → WF6(g)", "rev-vdW-DF2": [1.14, 1.14, 3.7, 5.6, 7.0], "r²SCAN+rVV10": [1.62, 1.62, -1.5, 1.4, 3.4], "optB88-vdW": [1.32, 1.32, 1.8, 4.1, 5.7], "RPBE": [0.17, 0.17, 13.0, 13.1, 13.1], "log10_prefactor": 15.7}], "H2*": [{"step": "H2* → 2 H*", "values": "as above"}, {"step": "H2* → H2(g)", "rev-vdW-DF2": [0.43, 0.43, 10.3, 11.0, 11.5], "r²SCAN+rVV10": [0.58, 0.58, 8.8, 9.7, 10.4], "optB88-vdW": [0.37, 0.37, 11.0, 11.5, 11.9], "RPBE": [0.25, 0.25, 12.2, 12.6, 12.8], "log10_prefactor": 14.8}, {"step": "H2* + F* → HF* + H*", "rev-vdW-DF2": [0.59, 0.84, 3.8, 5.3, 6.3], "r²SCAN+rVV10": [0.6, 0.93, 2.7, 4.4, 5.6], "optB88-vdW": [0.65, 0.86, 3.5, 5.1, 6.2], "RPBE": [0.43, 4.5, 5.9, 6.8], "bonds_at_the_saddle": "H–H 1.17 Å, H–F 1.08 Å", "log10_prefactor": 12.7}]}, "the_precursor_alone": {"about": "One dose and purge of the precursor on the clean face at 400 °C, in rev-vdW-DF2's simulation.", "gases_given_off_less_taken_up_per_nm2": {"WF6(g)": -2.4, "WF5(g)": 0.21}, "left_on_each_nm2": {"F*": 13}, "doubt": "For its gases to leave at 400 °C, the model's crowding has to weaken their binding: WF5's by at least 1.1 eV. On a real face they may stay, or react in another way.", "one_of_its_routes": "WF6(g) → W(s) + 6 F*", "steps": [{"step": "WF6(g) → WF6*", "values": "as above"}, {"step": "WF6* → WF5* + F*", "values": "as above"}, {"step": "WF5* → WF4* + F*", "values": "as above"}, {"step": "WF4* → WF3* + F*", "values": "as above"}, {"step": "WF3* → WF2* + F*", "values": "as above"}, {"step": "WF2* → WF* + F*", "values": "as above"}, {"step": "WF* → W* + F*", "values": "as above"}, {"step": "W* → W(s)", "values": "as above"}]}, "by_thermodynamics": {"about": "Each reactant's most favourable overall reaction by itself or with the film, whatever its rate, among the calculated solids and this network's gases, by rev-vdW-DF2's free energy at 300 °C.", "WF6": "none", "H2": "none"}, "decomposition_in_the_gas": {"method": "Single points in Gaussian bases in our DFT code, on PBE0-D3(BJ) structures, for the single steps that a search with the learned potential OrbMol-v2 found likeliest. Saddles have transition-state theory's rates, and bonds that break without one a ceiling, from rejoining at every collision. The rates are for 10 Pa of the vapour in 100 Pa of N2, and are forward ones alone, so less is lost where the products rejoin. Surfaces, chains and routes of several steps aren't counted, and can be far faster. Against 5 measured rates of silanes' and aluminium alkyls' eliminations at high pressure, the rates were off by a mean factor of 18.1 in ωB97M-V, 19.8 in PBE0-D3(BJ) and 86.0 in r²SCAN-D4. As free-energy barriers, in ωB97M-V, 8 differences between them of over 0.2 eV (0.68 on average) were 29% off, and 100% had the right sign. So ωB97M-V missed our pass mark (tenfold, with differences under 50% off and 85% right in sign). No transition metal's rate was checked, nor the slowing at low pressure. These rates aren't in the simulation.", "WF6": {"fastest_at_400_°C": "WF6 → WF5 + F", "log10 of a ceiling on the calculated channels' forward rate per second at 200, 300 and 400 °C": {"ωB97M-V": [-33.5, -24.4, -18.0], "PBE0-D3(BJ)": [-33.9, -24.7, -18.2], "r²SCAN-D4": [-38.8, -28.7, -21.6], "ωB97M(2)": [-34.9, -25.5, -18.9], "CCSD(T)": [-35.2, -25.7, -19.1]}}, "H2": {"fastest_at_400_°C": "H2 → 2 H", "log10 of a ceiling on the calculated channels' forward rate per second at 200, 300 and 400 °C": {"ωB97M-V": [-39.8, -31.6, -25.8], "PBE0-D3(BJ)": [-38.0, -30.1, -24.5], "r²SCAN-D4": [-39.4, -31.3, -25.6], "ωB97M(2)": [-39.8, -31.6, -25.8], "CCSD(T)": [-40.2, -31.9, -26.1]}}}}, "simulated_growth": {"about": "Simulated every 25 °C. Growth is the metal's atoms a nm² in the last cycle, and counts from 0.15. It's unlimited, as in chemical vapour deposition, if it's over 30 or if a dose of the precursor by itself still deposits over a quarter as much after 200 to 1,900 s of it, on the shared steps, which lack any traps or routes that this cycle's add. That deposit may then still be changing, by tenfold or more. What one reactant deposits otherwise is named at about that share, and etching is a net loss of the metal. Such rates assume an endless supply of gas. Self-limited growth needn't be saturated, since the cycle may clear the residues that stop a reactant by itself. A window is where growth is self-limited, the metal's share of the deposit is within 9 at.% of the film's, the precursor doesn't go on depositing with its residues, and no foreign solid is named. One is named only if it's favoured at the end of every dose (in unlimited growth, of the precursor's), among the elements and the incomplete set of compounds, nearly all binary, that were calculated. The face also has to hold over one atom a nm² of each of its foreign elements, even if only in whole ligands, so a solid may be favoured within a window too. Of several, the one that gains most for each of its atoms is named, though another may be more stable. All four functionals put every checked deposition from a halide, a carbonyl or RuO4 too far uphill, by about half of its enthalpy's mean size, so a lack of growth, or etching, may be false even where they agree.", "rev-vdW-DF2": {"outcomes": {"50 to 200 °C": "no growth of W", "225 to 550 °C": "self-limited growth", "575 to 650 °C": "etching"}, "°C": [100, 150, 200, 250, 300, 350, 400], "W in a cycle": [0, 0, 0.039, 0.92, 2.1, 2.2, 2.2], "W from the precursor alone": [0, 0, 0, 0.028, 0.01, 0, 0], "at_200_°C_where_the_cycles_give_no_growth": {"left_on_each_nm2": {"F*": 2.8, "WF3*": 2.8, "H*": 1.5, "WF4*": 0.3}, "most_limiting_step": "F* + H* → HF*, in the dose and purge of H2. Its barrier on the bare face is 1.69 eV. Made ten times faster both ways, it raises the growth a few cycles later from 0.039 to 0.58, the most of 5 tried that pile up no residue. Over the last 20 of 200 more cycles the mean growth is 0.57 with that haste, and 0.039 without."}}, "r²SCAN+rVV10": {"outcomes": {"50 to 250 °C": "no growth of W", "275 to 650 °C": "self-limited growth"}, "°C": [100, 150, 200, 250, 300, 350, 400], "W in a cycle": [0, 0, 0, 0.045, 2.0, 2.1], "W from the precursor alone": [0, 0, 0, 0, 0.016, 0, 0], "at_250_°C_where_the_cycles_give_no_growth": {"left_on_each_nm2": {"H*": 5.0, "F*": 3.4, "WF3*": 2.6, "WF4*": 0.42}, "most_limiting_step": "F* + H* → HF*, in the dose and purge of H2. Its barrier on the bare face is 1.89 eV. Made ten times faster both ways, it raises the growth a few cycles later from 0.045 to 0.6, the most of 8 tried that pile up no residue. Over the last 20 of 200 more cycles the mean growth is 0.6 with that haste, and 0.045 without."}}, "optB88-vdW": {"outcomes": {"50 to 225 °C": "no growth of W", "250 to 525 °C": "self-limited growth", "550 to 650 °C": "etching"}, "°C": [100, 150, 200, 250, 300, 350, 400], "W in a cycle": [0, 0, 0.013, 0.38, 1.3, 2.1, 2.1], "W from the precursor alone": [0, 0, 0, 0.028, 0, 0, 0], "at_225_°C_where_the_cycles_give_no_growth": {"left_on_each_nm2": {"F*": 7.6, "WF3*": 1.3, "WF4*": 0.33}, "most_limiting_step": "F* + H* → HF*, in the dose and purge of H2. Its barrier on the bare face is 1.74 eV. Made ten times faster both ways, it raises the growth a few cycles later from 0.088 to 0.55, the most of 5 tried that pile up no residue. Over the last 20 of 200 more cycles the mean growth is 0.55 with that haste, and 0.088 without."}}, "RPBE": {"outcomes": {"50 to 175 °C": "no growth of W", "200 to 400 °C": "self-limited growth", "425 to 650 °C": "etching"}, "°C": [100, 150, 200, 250, 300, 350, 400], "W in a cycle": [0, 0, 0.32, 1.4, 1.6, 1.3, 0.25], "W from the precursor alone": [0, 0, 0.0093, 0.0079, -0.041, -0.28, -1.3], "at_175_°C_where_the_cycles_give_no_growth": {"left_on_each_nm2": {"F*": 3.5, "WF3*": 2.5, "H*": 0.12}, "most_limiting_step": "F* + H* → HF*, in the dose and purge of H2. Its barrier on the bare face is 1.58 eV. Made ten times faster both ways, it raises the growth a few cycles later from 0.055 to 0.45, the most of 6 tried that pile up no residue. Over the last 20 of 200 more cycles the mean growth is 0.41 with that haste, and 0.055 without."}}, "rev-vdW-DF2, if every adsorbate crowds every other": {"50 to 200 °C": "no growth of W", "225 to 550 °C": "self-limited growth", "575 to 650 °C": "etching"}, "rev-vdW-DF2, if a metal atom can join or leave the film with one halogen, as at a kink": {"50 to 175 °C": "no growth of W", "200 to 550 °C": "self-limited growth", "575 to 650 °C": "etching"}}, "one_simulated_cycle": {"about": "Cycle 3 of rev-vdW-DF2's simulation at 325 °C, on each nm². Only the largest amounts are given.", "doses": [{"dose": "WF6", "gases_given_off_less_taken_up": {"WF6(g)": -2.2, "WF5(g)": 0.021}, "left_after_its_purge": {"F*": 13}}, {"dose": "H2", "gases_given_off_less_taken_up": {"HF(g)": 13, "H2(g)": -6.5}, "left_after_its_purge": {}}]}, "simulated_window_up_to_400_°C": {"rev-vdW-DF2": "225 to 400 °C", "r²SCAN+rVV10": "275 to 400 °C", "optB88-vdW": "250 to 400 °C", "RPBE": "200 to 400 °C", "agreement": "All have one, and share 275 to 400 °C.", "rev-vdW-DF2, if every adsorbate crowds every other": "225 to 400 °C", "rev-vdW-DF2, if a metal atom can join or leave the film with one halogen, as at a kink": "200 to 400 °C"}}